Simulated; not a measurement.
{"formula": "Cu3NiBr8", "space_group": "C2/m", "property": "effective masses", "method": {"name": "r²SCAN+U+rVV10 without spin–orbit coupling or phonons, as the bare bands' conductivity masses, averaged over each edge's carriers at 300 K", "program": "The DFT code and BoltzTraP2 26.3.1"}, "notes": ["The layers lie in the ab plane.", "A carrier's mass is the harmonic mean over directions.", "The distance to the next band is the least at one k-point, among the states within 0.1 eV of the edge.", "The masses are averaged over magnetic domains.", "The moments are held in their order, which a real crystal may have lost at 300 K. Another order, even of nearly the same energy, can halve or double a heavy mass.", "Values are capped at 50 mₑ. A heavier mass is only rough, and the interpolation's noise can make it far too light.", "These masses can depend strongly on the U, and with the same U two codes differed by a quarter in one of our tests. Real carriers in such a crystal may hop as small polarons, which are left out.", "The remaining notes are on the crystal's structure and ground state.", "r²SCAN binds monovalent Cu in halides too weakly against divalent Cu and the metal, by 0.3 to 0.5 eV for each Cu atom in our tests against measurement. So it makes the real CuCl, CuBr and CuI unstable, and halides with less Cu too stable.", "r²SCAN+U+rVV10 can choose the wrong magnetic order, or give one to a crystal that really has none."], "caution": "Some of these results are doubtful; see the notes after them.", "values": {"electron_mass_mₑ": 5.9, "electron_masses_by_direction_mₑ": {"along c": 3.9, "along b": 4.0, "normal to the bc plane": "over 50"}, "electron_mass_within_layers_mₑ": 6.2, "electron_density_of_states_mass_mₑ": 10, "effective_density_of_conduction_states_at_300_K_per_cm3": 8e+20, "distance_to_the_next_conduction_band_of_its_spin_eV": 0.01, "hole_mass_mₑ": 3.3, "hole_masses_by_direction_mₑ": {"along c": 2.1, "along b": 2.5, "normal to the bc plane": 25}, "hole_mass_within_layers_mₑ": 3.6, "hole_density_of_states_mass_mₑ": 3.9, "effective_density_of_valence_states_at_300_K_per_cm3": 1.9e+20, "distance_to_the_next_valence_band_of_its_spin_eV": 0.07}, "structure": {"cell": {"a": 13.611, "b": 7.047, "c": 7.176, "beta": 122.03}, "sites": [["Cu", "2a", 0, 0, 0], ["Cu", "4e", 0.25, 0.25, 0], ["Ni", "2b", 0, 0.5, 0], ["Br", "4i", 0.2585, 0, 0.2397], ["Br", "4i", 0.2654, 0, 0.7764], ["Br", "8j", 0.0052, 0.2435, 0.2447]], "relaxed_in": "r²SCAN+U+rVV10 (U = 2.4 eV on Ni)", "starting_structure": "a calculated one from the Alexandria database"}, "ground_state": {"method": "r²SCAN+U+rVV10", "program": "dft", "energy_above_hull_meV_per_atom": 16, "magnetic_order": "antiferromagnetic"}, "notes_on_the_results": {"notes": ["Electrons: 3.91 mₑ along c, 4.00 along b and 300 normal to the bc plane, with a harmonic mean of 5.89. Within the layers the mass runs from 4.00 mₑ along b to 13.5 along a, with a harmonic mean of 6.18. Their density-of-states mass, with all bands and valleys, is 10.1 mₑ. At the edge's own wavevector, the next band of its spin lies 0.20 eV higher. Among the states within 0.1 eV of the edge, that vertical distance falls to about 0.01 eV.", "The gap of these bands, 0.50 eV, is well under HSE06's, 1.76, but HSE06 can overstate the gaps of such compounds, so either may be the nearer.", "The real crystal may be a metal, without these band edges.", "The magnetic cell is twice as large as the crystal's primitive cell. That folds the bands, so the next band can be the same one, brought from another wavevector.", "The remaining notes are on the crystal's structure and ground state.", "In its magnetic order, a distortion shifts atoms by up to 0.01 Å, which is averaged out in the structure that is given.", "The crystal has moments on Cu, which has no U, and in our tests on such compounds the gap in r²SCAN+U+rVV10 was typically a third of HSE06's."], "on_the_method": {"known_error": "We have no test on magnets or on bands as narrow as its electrons' and holes', whose masses depend strongly on the functional and the U, and whose real carriers often hop as small polarons."}}, "run_times": {"this_property": ["r²SCAN+U+rVV10 single point with band energies, 9 runs (24 atoms, 64 k-points, spin-polarised): from 2.0 min (bands at 50 k-points) to 7.1 min (bands at 160 k-points) on 16 vCPUs, summing to 37 min.", "BoltzTraP2, band interpolation and Boltzmann transport (24 atoms, 20 bands, 576 irreducible k-points): 12 s on 4 vCPUs (AMD EPYC).", "Together these used 10 vCPU-hours."]}}